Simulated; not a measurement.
{"formula": "InGaAs2", "space_group": "R3m", "property": "lattice thermal conductivity", "of": {"temperature_K": 600}, "method": {"name": "the phonons' Boltzmann equation with three-phonon, four-phonon and isotope scattering, and wave-like tunnelling between branches, on forces from r²SCAN+rVV10", "program": "The DFT code, phono3py 4.13 and FourPhonon 1.3, with our own scripts for the force constants", "known_error": "In our test of r²SCAN near 300 K on 44 crystals that are bonded in three dimensions, it lay typically 13% above single crystals' measured values and 50% above polycrystals', and one in ten was off by a factor of 2."}, "notes": ["In and Ga are ordered here on sites with like surroundings, over which a real sample may mix them at random. The conductivity is the ordered model's. Scattering by disorder is left out, so the disordered alloy's may be several times lower, above all where it mixes unlike masses.", "The conductivity is a mean over directions, for the perfect lattice as it is at 0 K, whether or not that survives to this temperature.", "The force constants were fitted to the forces in 150 randomly displaced supercells, without the long-range forces of Born charges, for which the crystal's gap in r²SCAN+rVV10 is too narrow.", "The strongest bonds set the cubic forces' share, which says little of a loosely held atom.", "The carriers' medians are weighted by the heat that each mode carries, and that of the free path needn't be the product of the other two. These medians follow whichever modes still carry the heat, so more scattering can raise them.", "Branches are counted from the lowest at each wavevector.", "The phonons' mesh has 3,249 wavevectors, and a listed mode's share of the heat is that of all its equivalent wavevectors together. The modes nearest Γ also stand for the longer waves that the mesh misses, so their shares, and those of the lowest frequencies, depend on the mesh. The four-phonon rates are sampled at random, so the lifetime and share of a mode that is scattered mostly that way can be far off.", "Tunnelling between branches is in the conductivity, and is left out of the shares of the heat and of the medians.", "The grains' walls are taken to scatter every phonon. The values by axis within one grain have the bulk crystal's tunnelling.", "An element's sites are numbered in the order in which the structure lists them.", "Wavevectors q are in the reciprocal axes of the conventional cell."], "caution": "The crystal's structure or ground state is in some doubt; see the notes after the results.", "structure": {"cell": {"a": 4.147, "c": 20.384}, "sites": [["In", "3a", 0, 0, 0], ["Ga", "3a", 0, 0, 0.4995], ["As", "3a", 0, 0, 0.1291], ["As", "3a", 0, 0, 0.619]], "relaxed_in": "r²SCAN+rVV10", "starting_structure": "a calculated one from the Alexandria database"}, "values": {"conductivity_W_per_m_K": 8.4, "conductivity_by_axis_W_per_m_K": {"a": 8.7, "b": 8.7, "c": 7.7}, "isotopically_pure_conductivity_W_per_m_K": 8.4, "conductivity_in_100_nm_grains_W_per_m_K": 4.8, "conductivity_by_axis_within_one_100_nm_grain_W_per_m_K": {"a": 5.2, "b": 5.2, "c": 4.0}, "frequency_below_which_heat_is_carried_in_100_nm_grains_cm-1": {"50%": 60, "90%": 133}, "percent_of_heat_by_the_lowest_three_branches_in_100_nm_grains": 57, "lattice_thermal_diffusivity_mm2_per_s": 5.2, "isochoric_heat_capacity_MJ_per_m3_K": 1.61, "heat_carriers": {"median_free_path_nm": 65, "median_speed_km_per_s": 2.3, "median_lifetime_ps": 32, "percent_of_heat_capacity_that_carries_half_the_heat": 1.6}, "frequency_below_which_heat_is_carried_cm-1": {"50%": 45, "90%": 105}, "percent_of_heat_by_frequency_cm-1": {"0 to 20": 11, "20 to 40": 31, "40 to 60": 26, "60 to 80": 12, "80 to 100": 8, "100 to 120": 4, "120 to 140": 3, "over 140": 5}, "percent_of_heat_by_branch": {"1": 25, "2": 25, "3": 21, "4": 9, "5": 16, "6": 2, "7 to 12": 2}, "modes_that_carry_the_most_heat": [{"branch": 3, "at": "q = (1/19, 0, 0)", "equivalent_wavevectors": 6, "frequency_cm-1": 23, "speed_km_per_s": 4.7, "lifetime_ps": 120, "percent_of_heat": 4.1}, {"branch": 3, "at": "q = (1/19, 0, 1/3)", "equivalent_wavevectors": 6, "frequency_cm-1": 32, "speed_km_per_s": 4.4, "lifetime_ps": 100, "percent_of_heat": 2.9}, {"branch": 1, "at": "q = (1/19, 0, 0)", "equivalent_wavevectors": 6, "frequency_cm-1": 11, "speed_km_per_s": 2.4, "lifetime_ps": 320, "percent_of_heat": 2.8}, {"branch": 3, "at": "q = (1/19, 1/19, 1/3)", "equivalent_wavevectors": 12, "frequency_cm-1": 45, "speed_km_per_s": 4.2, "lifetime_ps": 49, "percent_of_heat": 2.0}, {"branch": 3, "at": "q = (0, 1/19, 1/3)", "equivalent_wavevectors": 6, "frequency_cm-1": 34, "speed_km_per_s": 4.5, "lifetime_ps": 61, "percent_of_heat": 1.9}, {"branch": 2, "at": "q = (1/19, 0, 0)", "equivalent_wavevectors": 6, "frequency_cm-1": 12, "speed_km_per_s": 2.6, "lifetime_ps": 170, "percent_of_heat": 1.7}, {"branch": 3, "at": "q = (0, 0, 1/3)", "equivalent_wavevectors": 2, "frequency_cm-1": 27, "speed_km_per_s": 4.9, "lifetime_ps": 89, "percent_of_heat": 1.4}, {"branch": 1, "at": "q = (1/19, 0, 1/3)", "equivalent_wavevectors": 6, "frequency_cm-1": 19, "speed_km_per_s": 2.7, "lifetime_ps": 130, "percent_of_heat": 1.4}], "heat_capacity_weighted_anharmonic_linewidth_percent_of_frequency": 1.9, "cubic_forces_at_classical_thermal_displacements_percent_of_harmonic": 24, "four_phonon_percent_of_heat_carrying_phonons_scattering": 22, "tunnelling_percent_of_conductivity": 1}, "ground_state": {"method": "r²SCAN+rVV10", "program": "dft", "energy_above_hull_meV_per_atom": 34, "magnetic_order": "none"}, "notes_on_the_results": {"notes": ["The conductivity would be 34% higher without four-phonon scattering, and 3% lower in the relaxation-time approximation.", "Our own correction for the longest sound waves, which phono3py's mesh samples poorly, gives 9% of the conductivity.", "By the fitted force constants, the lowest optical mode at Γ is 50 cm⁻¹, moving the atoms mostly perpendicular to c, with 43% of its kinetic energy on As (28% on As1 and 15% on As2), 29% on In and 28% on Ga; and the lowest mode of the waves that double the cell, at q = (0, 0, 3/2), is 38 cm⁻¹, moving the atoms mostly perpendicular to c, with 55% of its kinetic energy on In and 38% on As (33% on As2). Under 40 cm⁻¹ the fit can be off by tens of cm⁻¹, and can hide a weak instability.", "A separate calculation of its harmonic spectrum, by frozen waves, found no imaginary mode at its own wavevectors.", "The remaining notes are on the crystal's structure and ground state.", "Another structure of this formula, one from Alexandria in space group I-42d, lies 25 meV per atom below the crystal.", "In r²SCAN+rVV10, a gap as narrow as this crystal's is often half the real one, or less."]}, "run_times": {"this_property": ["Drawing of randomly displaced supercells: 1 s on 4 vCPUs (AMD EPYC).", "r²SCAN+rVV10 single point, 150 runs: from 9 s (16 atoms, 48 k-points) to 58 s (32 atoms, 75 k-points) on 16 vCPUs, summing to 52 min.", "r²SCAN+rVV10 single point, 4 runs (16 atoms, 3×3×3 k-mesh): 22 to 28 s each on 4 vCPUs (AMD EPYC), summing to 96 s.", "phono3py and FourPhonon, phonon Boltzmann transport with three-phonon scattering and randomly sampled four-phonon processes, after a fit of force constants to given forces (4 atoms, 3,249 three-phonon q-points): 2.8 min on 16 vCPUs (AMD EPYC).", "Together these used 15 vCPU-hours."]}}